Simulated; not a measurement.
{"formula": "AgGaO2", "space_group": "R-3m", "property": "relaxed structure and ground state", "method": {"name": "B3LYP", "program": "dft", "in_general": "The crystal is relaxed with density functional theory in a plane-wave PAW code, using B3LYP, a hybrid functional that was fitted to molecules, with a fifth of exact exchange, with spin. DFT starts from a learned potential's guess (PET-MAD or PET-OMat) where that lies near the starting structure, and from the starting structure too where the guess goes far. A few collinear magnetic orders are tried wherever a moment survives, and the relaxation keeps the starting symmetry unless such an order lowers it. All this is at 0 K, for perfectly ordered crystals, without zero-point energy, spin–orbit coupling, a Hubbard U or long-range dispersion forces. Here r²SCAN relaxes each crystal first and searches its magnetic orders. B3LYP then relaxes it again on a coarser k-mesh, and its energy is corrected to the usual mesh by the change that r²SCAN shows between the two. In HSE06, where we tested it, that leaves an error of about 2 meV per atom in an insulator, and up to 20 in a metal. Where both functionals give a crystal no moments and a gap of over 0.15 eV, and r²SCAN shows that the coarser mesh displaces its structure, that is corrected in the same way."}, "values": {"volume_Å3_per_atom": 12.45, "density_g_per_cm3": 6.99, "formation_energy_eV_per_atom": -1.344, "band_gap_eV": 2.29, "least_direct_gap_eV": 3.59, "magnetic_order": "none"}, "structure": {"cell": {"a": 3.035, "c": 18.734}, "sites": [["Ag", "3a", 0, 0, 0], ["Ga", "3b", 0, 0, 0.5], ["O", "6c", 0, 0, 0.1133]], "relaxed_in": "B3LYP", "starting_structure": "a calculated one from the Open Quantum Materials Database", "before_relaxation": {"space_group": "R-3m", "cell": {"a": 2.991, "c": 18.741}, "sites": [["Ag", "3a", 0, 0, 0], ["Ga", "3b", 0, 0, 0.5], ["O", "6c", 0, 0, 0.1125]]}}, "notes_on_the_results": {"notes": ["Relaxed AgGaO₂: space group R-3m, 4 atoms in the primitive cell, 12.45 Å³ per atom, 6.99 g/cm³", "Neighbours: Ag has 2 O at 2.12 Å (180° apart) and 6 Ag at 3.03 Å. Ga has 6 O at 2.02 Å [GaO₆ octahedron, angles 82 to 98°]. O has 3 Ga at 2.02 Å and 1 Ag at 2.12 Å. The shortest Ga–Ga distance is 3.03 Å and Ag–Ga 3.58 Å.", "Formation energy: −1.344 eV per atom, from fcc Ag (space group Fm-3m), α-Ga (space group Cmce) and O₂ molecules.", "Magnetism: no moments. No lower state with moments came from a search in r²SCAN.", "r²SCAN had relaxed the crystal to 11.97 Å³ per atom.", "Band gap (B3LYP): 2.29 eV, indirect, from the zone-boundary point k = (0, 0.5, 1) to Γ. The least direct gap is 3.59 eV, at Γ. On this structure r²SCAN's gap is 0.99 eV, and its least direct gap is 2.17 eV. Here k is in the reciprocal axes of the conventional cell."]}, "run_times": {"this_calculation": ["r²SCAN single point, 7 runs: from 3 s (4 atoms, 200 k-points, light settings) to 7 s (4 atoms, 800 k-points) on 4 vCPUs, summing to 34 s.", "r²SCAN relaxation (4 atoms, 256 k-points, 6 steps): 5 s on 4 vCPUs (Intel Xeon 6975P-C).", "B3LYP relaxation (4 atoms, 100 k-points, 6 steps): 8 s on 16 vCPUs (AMD EPYC).", "r²SCAN single point with band energies, 2 runs (4 atoms, 400 k-points): 6 s (bands at 14 k-points) and 7 s (bands at 267 k-points) on 4 vCPUs.", "B3LYP single point (4 atoms, 432 k-points): 11 s on 16 vCPUs (Intel Xeon).", "Together these used 8.5 vCPU-minutes."]}}